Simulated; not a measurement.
{"formula": "Ca2LaIr9", "space_group": "R-3m", "property": "Mössbauer parameters", "of": {"nucleus": "193Ir"}, "method": {"name": "r²SCAN", "program": "dft", "known_error": "These runs use's own PAW data, which differ from the ground state's."}, "notes": ["Spin–orbit coupling is left out, which can move the gradients at and beside Ir. In our tests it moved some heavy elements' by next to nothing, and Bi's in Bi₂Se₃ by over half."], "structure": {"cell": {"a": 5.343, "c": 25.991}, "sites": [["Ca", "6c", 0, 0, 0.1415], ["La", "3a", 0, 0, 0], ["Ir", "3b", 0, 0, 0.5], ["Ir", "6c", 0, 0, 0.3326], ["Ir", "18h", 0.1655, 0.8345, 0.4152]], "relaxed_in": "r²SCAN", "starting_structure": "a calculated one from the Alexandria database"}, "values": {"sites": {"Ir1": {"isomer_shift_mm_per_s": 1.14, "quadrupole_splitting_mm_per_s": -3.41, "Vzz_1e21_V_per_m2": -22.1, "asymmetry": 0, "Vzz_axis": "along c"}, "Ir2": {"isomer_shift_mm_per_s": 0.67, "quadrupole_splitting_mm_per_s": -2.88, "Vzz_1e21_V_per_m2": -18.7, "asymmetry": 0, "Vzz_axis": "along c"}, "Ir3": {"isomer_shift_mm_per_s": 1.13, "quadrupole_splitting_mm_per_s": -2.62, "Vzz_1e21_V_per_m2": -16.9, "asymmetry": 0.21, "Vzz_axis": "at 35° to its shortest bond (to Ir)"}}, "mean_isomer_shift_mm_per_s": 1.03}, "ground_state": {"method": "r²SCAN", "program": "dft", "energy_above_hull_meV_per_atom": 43, "magnetic_order": "none"}, "notes_on_the_results": {"notes": ["The parameters are for atoms at rest. Velocities are for the γ ray of 73 keV. The splitting has the sign of eQVzz, for the ground level's tabulated quadrupole moment Q of +751 mb (Stone, IAEA, INDC(NDS)-0833, 2021). A site's number counts its element's sites in the structure's order.", "By Löwdin's projections in the DFT code, Ir1's d orbitals hold 7.97 electrons, and dxy + dx²−y² − (dxz + dyz)/2 − dz² is +0.24, with z along the axis of Vzz; Ir2's d orbitals hold 7.92 electrons, and dxy + dx²−y² − (dxz + dyz)/2 − dz² is +0.32, with z along the axis of Vzz; Ir3's d orbitals hold 7.93 electrons, and dxy + dx²−y² − (dxz + dyz)/2 − dz² is +0.25, with z along the axis of Vzz. These counts move charge from anions to cations, so they compare only between sites with like neighbours, and to about 0.03 electron. A positive imbalance makes Vzz more positive, but uneven p orbitals, which aren't counted, often outweigh it.", "The isomer shift is against Ir metal, from the density at the nucleus by a straight line that is fitted to the measured shifts of 7 sites. So few sites make the known error itself unsure, and five of them are complex ions, which we calculated in salts of our own choice."]}, "run_times": {"this_property": ["r²SCAN single point with electric field gradients (12 atoms, 864 k-points): 1.9 min on 4 vCPUs (Intel Xeon).", "r²SCAN single point with electric field gradients on a coarser k-mesh as a check (12 atoms, 500 k-points): 28 s on 4 vCPUs (Intel Xeon).", "r²SCAN single point (12 atoms, 500 k-points): 48 s on 4 vCPUs (Intel Xeon).", "Together these used 13 vCPU-minutes."]}}